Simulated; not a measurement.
{"formula": "Cu2SiS3", "space_group": "Cmc2_1", "property": "point defect", "of": {"defect": "N on S's site", "site": ["S", "4a", 0, 0.3448, 0.8429]}, "method": {"name": "r²SCAN supercell at one k-point, searched from several starting structures in PBEsol, corrected for its size, and set against HSE06's band edges, with the energies of the states that are stable or nearly so from a larger supercell of 144 atoms", "program": "VASP 6.6.1, with our DFT code for the band edges and the permittivity, and pydefect 0.10.1 for the correction", "known_error": "Twenty-four acceptors' levels were 0.26 eV from measured ones on average, and mostly too deep; formation energies were 0.5 eV off for Schottky and Frenkel pairs, nearly all in halides, and a like calculation of neutral oxygen vacancies was 0.8 eV off; those tests had no larger supercell, with which 21 acceptors' error fell from 0.22 to 0.16 eV."}, "notes": ["Only the nearest neighbours are listed, so longer bonds may be left out. An element's sites are numbered in the order in which the structure lists them.", "The remaining notes are on the crystal's structure and ground state.", "r²SCAN puts Cu's and Ag's filled d levels too high, so such a compound's gap is typically 0.6 to 1.1 eV too narrow, and can close."], "caution": "Some of these results are doubtful; see the notes after them.", "structure": {"cell": {"a": 10.912, "b": 6.351, "c": 6.043}, "sites": [["Cu", "8b", 0.1614, 0.1638, 0], ["Si", "4a", 0, 0.3309, 0.471], ["S", "4a", 0, 0.3448, 0.8429], ["S", "8b", 0.1616, 0.177, 0.375]], "relaxed_in": "r²SCAN", "starting_structure": "a calculated one from the Materials Project"}, "values": {"host_band_gap_eV": 2.39, "stable_charges": [0, -1], "transition_levels": [{"charges": "0/-1", "above_valence_band_eV": 0.12, "below_conduction_band_eV": 2.27, "kind": "shallow acceptor"}], "formation_energy_with_fermi_level_at_valence_band_top_eV": {"0": 2.23, "-1": 2.35}, "formation_energy_with_fermi_level_in_mid_gap_eV": 1.15, "growth_for_these_energies": {"favours_the_defect": "most", "chemical_potentials_from_elements_at_0_K_eV": {"N": -2.03, "S": -1.0}, "in_equilibrium_with": ["the phases into which the crystal would decompose, in its place", "solid Cu₄Si from our own calculations", "solid Cu₅Si₂S₇ (structure by analogy)", "solid Si₃N₄ from the Materials Project"]}}, "ground_state": {"method": "r²SCAN", "program": "our DFT code", "energy_above_hull_meV_per_atom": 8, "magnetic_order": "none"}, "notes_on_the_results": {"notes": ["Charges from +1 to −1 were calculated, in a supercell of 72 atoms whose images lie 10.9 Å apart. There, at one mean-value k-point, away from Γ, VASP relaxed 38 defect structures with PBEsol, and then, with r²SCAN, the best at each charge that the defect held. A relaxation stops, often at its first step in the second functional, once it is predicted to gain under 4 meV more in the first or 8 meV in the second, and that gain is counted. One that runs out of steps may have up to 50 meV left. The size correction (after Kumagai and Oba) uses a static permittivity of 9.0 to 10.6 by axis. Each of two sites of S had its own search through the charges. The numbers here are for the site S1, on which the defect costs least in r²SCAN, to within 0.05 eV, at a charge of −1.", "Aligned by the mean electrostatic potential, HSE06's valence-band top lies 0.74 eV below r²SCAN's, and its conduction-band bottom 0.09 eV above r²SCAN's, whose gap is 1.56 eV with the supercell's settings. Unless it is said below, a deep level stays put while those edges move, so its depth changes by that edge's shift.", "With r²SCAN, VASP also relaxed the states that are stable or nearly so in a larger supercell, of 144 atoms whose images lie 14.0 Å apart, and corrected them likewise. That changed their energies by −0.02 eV at −1. The results include those changes, while the structures and any other state's energy are the first cell's. Counting from the valence-band top, the first cell alone gave (0/−1) shallow, about 0.12 eV from the valence-band top by a hydrogen-like model.", "The level (0/−1) is shallow: no deeper state of its hole was found by a search that began in PBEsol, and a hydrogen-like model with a calculated band mass of 0.79 free-electron masses binds it by roughly 0.12 eV.", "At a charge of −1, it has 2 Si at 1.74 Å and 2 Cu at 2.12 Å, where S had 2 Si at 2.20 to 2.25 Å and 2 Cu at 2.31 Å, and lies 0.3 Å off the site.", "These energies put the crystal 8 meV per atom above its competing phases of other formulas, which is within the functional's error, so it is taken as level with them, which narrows the chemical potentials' range or fixes them.", "The levels on the other site are only for information, and are from r²SCAN's energies in the first supercell, counted from HSE06's valence-band top. On S2 it costs 1.12 eV more in mid-gap, and has (0/−1) at 0.94 eV.", "These numbers aren't settled, and are only for information. With the Fermi level at the valence-band top, the formation energy came out at 4.93 eV at a charge of +1.", "N₂ is taken as no richer than at 1000 K and 1 bar, and all else is at 0 K. With the Fermi level less than 0.04 eV below the conduction-band bottom its energy is below zero, so it would form until it had pushed the Fermi level back.", "Another form of this crystal is 2 meV per atom lower, so this one may be unstable to a distortion that this supercell can't hold."]}, "run_times": {"this_property": ["Our DFT code, r²SCAN single point (12 atoms, 48 k-points): 7 s on 4 vCPUs (AMD EPYC).", "Our DFT code, HSE06 single point with band energies (12 atoms, 60 k-points, bands at 7 k-points): 1.8 min on 16 vCPUs (AMD EPYC).", "Our DFT code, r²SCAN single point with band energies (12 atoms, 90 k-points, bands at 4 k-points): 15 s on 4 vCPUs (AMD EPYC).", "Our DFT code, r²SCAN DFPT Γ-point phonons, permittivity and Born charges with their ground state (12 atoms, 72 k-points, further k-points of its own for the field's response): 42 s on 16 vCPUs (AMD EPYC).", "pydefect, finite-size charge corrections, 42 runs: 2 to 3 s each on 4 vCPUs, summing to 99 s.", "Its runs, timed or not, include those on the perfect crystal, and any on an element, but not those behind its hull of competing phases."]}}